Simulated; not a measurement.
{"formula": "ScPt2In", "space_group": "Fm-3m", "property": "phonon spectrum", "method": {"name": "harmonic phonons by finite displacements in r²SCAN", "program": "Our DFT code for the forces and phonopy 4.13 for the interpolation, with our own scripts for the force constants and sums", "known_error": "In our tests of r²SCAN, 11 of 136 crystals with a measured structure had an imaginary mode, and in 7 crystals whose lowest mode was at 20i to 73i cm⁻¹, VASP's lay within 9 cm⁻¹ of it."}, "notes": ["The force constants are from frozen waves at 6 distinct wavevectors, on a superlattice that is at least 13 Å across.", "The electrons are smeared by 0.15 eV, which weakens any anomaly that comes from the Fermi surface.", "The zone's boundary is listed only where a wave doubles the cell.", "In a metal an imaginary mode can depend on the functional: in our test on a compound without moments, one of about 70i cm⁻¹ in r²SCAN was a real 75 in PBEsol.", "The k-points can move a metal's low modes far: in our tests a denser mesh raised one by half in one metal, and made a large imaginary one real in another.", "The dispersion's lines are in the reciprocal axes of the conventional cell, and run from Γ up to the wave that doubles the primitive cell. A point with * is interpolated, which is least sure for the lowest branches, and can make a real mode imaginary.", "A negative frequency is an imaginary one.", "Wavevectors q are in the reciprocal axes of the conventional cell.", "The values leave out spin–orbit coupling.", "The remaining notes are on the crystal's structure and ground state.", "A real form can lie above another if it is made at high pressure or temperature. DFT can also misrank two forms, as r²SCAN puts rutile above anatase, and hcp Co above bcc."], "caution": "Some of these results are doubtful; see the notes after them.", "structure": {"cell": {"a": 6.547}, "sites": [["Sc", "4a", 0, 0, 0], ["Pt", "8c", 0.25, 0.25, 0.25], ["In", "4b", 0.5, 0.5, 0.5]], "relaxed_in": "r²SCAN", "starting_structure": "a calculated one from the Materials Project"}, "values": {"has_imaginary_modes": true, "most_imaginary_frequency_cm-1": -38, "most_imaginary_at": "q = (1/2, 1/2, 0)", "highest_frequency_cm-1": 245, "optical_frequencies_at_gamma_cm-1": [60, 60, 60, 141, 141, 141, 219, 219, 219], "frequencies_at_zone_boundary_cm-1": {"L": [28, 28, 38, 38, 66, 72, 147, 147, 148, 208, 208, 227], "X": [29, 29, 55, 69, 69, 98, 116, 138, 138, 210, 210, 245]}, "dispersion_cm-1": {"(ζ, 0, 0)": {"ζ = 0": [0, 0, 0, 60, 60, 60, 141, 141, 141, 219, 219, 219], "ζ = 1/4*": [29, 29, 35, 54, 58, 58, 141, 141, 143, 217, 217, 218], "ζ = 1/2": [46, 50, 50, 52, 52, 64, 139, 139, 141, 214, 214, 223], "ζ = 3/4*": [37, 37, 50, 66, 66, 88, 126, 138, 138, 211, 211, 237], "ζ = 1": [29, 29, 55, 69, 69, 98, 116, 138, 138, 210, 210, 245]}, "(ζ, ζ, 0)": {"ζ = 0": [0, 0, 0, 60, 60, 60, 141, 141, 141, 219, 219, 219], "ζ = 1/4*": [-28, 39, 48, 56, 57, 63, 140, 143, 144, 214, 216, 218], "ζ = 1/2": [-38, 38, 52, 55, 63, 79, 133, 146, 147, 209, 220, 223], "ζ = 3/4*": [-14, 55, 56, 63, 64, 77, 123, 142, 145, 210, 219, 237], "ζ = 1": [29, 29, 55, 69, 69, 98, 116, 138, 138, 210, 210, 245]}, "(ζ, ζ, ζ)": {"ζ = 0": [0, 0, 0, 60, 60, 60, 141, 141, 141, 219, 219, 219], "ζ = 1/8*": [1, 1, 46, 56, 59, 59, 141, 141, 142, 217, 217, 218], "ζ = 1/4*": [8, 8, 49, 53, 53, 76, 143, 143, 143, 213, 213, 220], "ζ = 3/8*": [19, 19, 45, 45, 53, 81, 146, 146, 146, 209, 209, 225], "ζ = 1/2": [28, 28, 38, 38, 66, 72, 147, 147, 148, 208, 208, 227]}}, "density_of_states": {"bin_width_cm-1": 20, "percent_of_modes": [2, 8, 22, 12, 3, 0, 10, 15, 0, 0, 16, 9, 0], "percent_imaginary": 3.6}, "mean_frequency_cm-1": null, "zero_point_energy_meV_per_atom": null, "vibrational_entropy_J_per_K_mol_atoms": null, "isochoric_heat_capacity_J_per_K_mol_atoms": null}, "ground_state": {"method": "r²SCAN", "program": "our DFT code", "energy_above_hull_meV_per_atom": 12, "magnetic_order": "none"}, "notes_on_the_results": {"notes": ["The imaginary modes weren't calculated again with more k-points, although too few can make one where the bands are steep.", "There are imaginary modes at 1 of the 6 wavevectors that were calculated. The lowest calculated mode is 38i cm⁻¹ at q = (1/2, 1/2, 0). It has 81% of its kinetic energy on Pt and 14% on In, and moves the atoms mostly across the wavevector. Pt moves furthest. So the crystal, as calculated, would distort at 0 K, unless zero-point motion prevents it. Heat can make such a structure stable, which harmonic phonons can't show.", "The sums over the modes don't count as values, since they need every mode to be real. With every imaginary mode, which is 3.6% of all, taken as a real one of the same size, the sums over the zone give a mean frequency of 115 cm⁻¹, a zero-point energy of 21.4 meV per atom, and at 298 K an entropy of 46.1 and a heat capacity of 24.1 J/(K·mol of atoms). The lowest gap in the spectrum runs from 98 to 116 cm⁻¹.", "The remaining notes are on the crystal's structure and ground state.", "The crystal lies 12 meV per atom above another structure of this formula, one from our own calculations in space group Pmma."]}, "run_times": {"this_property": ["Our DFT code, r²SCAN single point (4 atoms, 3,456 k-points): 11 s on 4 vCPUs (AMD EPYC).", "Our DFT code, r²SCAN single point, 11 runs: from 30 s (4 atoms, 3,456 k-points) to 3.0 min (16 atoms, 864 k-points) on 16 vCPUs, summing to 18 min.", "phonopy, phonon spectrum and thermal properties from given force constants (4 atoms): 2 s on 4 vCPUs (AMD EPYC).", "phonopy, phonon density of states from given force constants (4 atoms): 2 s on 4 vCPUs (AMD EPYC).", "phonopy, phonon dispersion from given force constants (4 atoms): 2 s on 4 vCPUs (AMD EPYC).", "Together these used 4.7 vCPU-hours."]}}